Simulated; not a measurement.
{"formula": "CsBePO4", "space_group": "Pnma", "property": "Seebeck coefficient against doping and temperature", "of": {"carriers": "holes"}, "method": {"name": "Boltzmann equation at a constant relaxation time, on r²SCAN's bands with spin–orbit coupling", "program": "The DFT code and BoltzTraP2 26.3.1", "known_error": "In our only tests with gaps over 1 eV in r²SCAN, on three oxides and TiCoSb, whose gaps reach 2.2 eV, it fell short of all 14 measured coefficients, typically by a third. Our checks add no k-points between the lines that a note describes, so a value can occasionally be off by several times what they show, above all where many bands cross near an edge, as in a supercell."}, "notes": ["Each mass is that of one parabolic band with as many holes and the same conductivity or Seebeck coefficient.", "While one sign of carrier conducts, the coefficient depends on how the relaxation time changes with energy, and not on its length. The second set of values has scattering in proportion to the density of states, which in doped crystals missed measurements by more, nearly always falling short, and sometimes had the wrong sign.", "The highest power factor is sought among the dopings of 10¹⁷ to 10²¹ per cm³ that give the coefficient the carriers' own sign, and leave the Fermi level within 0.5 eV of the gap.", "Doping only moves the Fermi level in the static crystal's bands, which is crude at 10²¹ per cm³. Phonon drag and polarons are left out, and whether the crystal can be so doped or so heated isn't calculated.", "The remaining notes are on the crystal's structure and ground state.", "The gap in r²SCAN is typically 20 to 30% too narrow, by our tests."], "caution": "Some of these results are doubtful; see the notes after them.", "values": {"net_doping_per_cm3": [1e+18, 1e+19, 1e+20, 1e+21], "seebeck_coefficient_microvolt_per_K": {"300 K": [654, 455, 257, 73], "600 K": [715, 516, 318, 126], "900 K": [757, 559, 361, 168]}, "seebeck_coefficient_with_scattering_by_density_of_states_microvolt_per_K": {"300 K": [644, 446, 248, 59], "600 K": [693, 495, 296, 93], "900 K": [723, 524, 326, 124]}, "seebeck_coefficient_by_axis_microvolt_per_K": {"a": {"300 K": [null, null, null, null], "600 K": [null, null, null, null], "900 K": [null, null, null, 353]}, "b": {"300 K": [654, 456, 258, 73], "600 K": [713, 515, 316, 122], "900 K": [753, 555, 357, 163]}, "c": {"300 K": [653, 454, 256, 72], "600 K": [710, 512, 313, 118], "900 K": [745, 546, 348, 151]}}, "conductivity_over_relaxation_time_1e18_per_ohm_m_s": {"300 K": [0.016, 0.16, 1.6, 14], "600 K": [0.014, 0.14, 1.4, 12], "900 K": [0.011, 0.11, 1.1, 9.5]}, "conductivity_over_relaxation_time_by_axis_1e18_per_ohm_m_s": {"a": {"300 K": [null, null, null, null], "600 K": [null, null, null, null], "900 K": [null, null, null, 1.5]}, "b": {"300 K": [0.025, 0.25, 2.5, 23], "600 K": [0.022, 0.22, 2.1, 19], "900 K": [0.017, 0.17, 1.7, 15]}, "c": {"300 K": [0.023, 0.23, 2.3, 20], "600 K": [0.02, 0.2, 1.9, 17], "900 K": [0.015, 0.15, 1.5, 13]}}, "fermi_level_below_the_valence_band_top_eV": {"300 K": [-0.14, -0.08, -0.02, 0.09], "600 K": [-0.33, -0.21, -0.09, 0.07], "900 K": [-0.54, -0.36, -0.18, 0.02]}, "conductivity_mass_in_electron_masses": {"300 K": [1.8, 1.8, 1.8, 2.0], "600 K": [2.0, 2.0, 2.0, 2.3], "900 K": [2.6, 2.6, 2.6, 3.0]}, "seebeck_mass_in_electron_masses": {"300 K": [3.5, 3.5, 3.3, 2.5], "600 K": [2.8, 2.8, 2.7, 2.4], "900 K": [2.6, 2.6, 2.5, 2.4]}, "highest_power_factor_over_relaxation_time_1e10_W_per_m_K2_s": {"300 K": 13, "600 K": 22, "900 K": 27}, "doping_at_that_power_factor_per_cm3": {"300 K": 3e+20, "600 K": 5e+20, "900 K": 8e+20}, "seebeck_coefficient_at_that_power_factor_microvolt_per_K": {"300 K": 170, "600 K": 178, "900 K": 183}, "gap_of_these_bands_eV": 6.07}, "structure": {"cell": {"a": 8.682, "b": 5.152, "c": 8.885}, "sites": [["Cs", "4c", 0.0069, 0.25, 0.1992], ["Be", "4c", 0.3243, 0.25, 0.911], ["P", "4c", 0.1841, 0.25, 0.583], ["O", "4c", 0.0093, 0.25, 0.5972], ["O", "4c", 0.2572, 0.25, 0.7394], ["O", "8d", 0.2394, 0.0077, 0.4973]], "relaxed_in": "r²SCAN", "starting_structure": "a measured one from the Crystallography Open Database"}, "ground_state": {"method": "r²SCAN", "program": "dft", "energy_above_hull_meV_per_atom": 0, "magnetic_order": "none"}, "notes_on_the_results": {"notes": ["The bands have a gap of 6.07 eV, against a gap of 6.06 eV without spin–orbit coupling.", "Within 0.3 eV of their top, the valence bands have maxima at Γ (one valley), at the zone-boundary point k = (0.5, 0, 0) (one valley), at a point near k = (0, 0.18, 0) (2 valleys, 0.23 eV lower) and at the zone-boundary point k = (0, 0.5, 0) (one valley, 0.23 eV lower). Here k is in the reciprocal axes of the conventional cell. Valleys with a barrier of under 15 meV between them count as one. Where two bands cross, the interpolation can make the crossing look like a valley.", "The sums count the calculated bands' states within 1.2 eV of the band edges, with BoltzTraP2's limit on the Fermi function's argument (fd._FD_XMAX) set to 60. For the second set, our script finds the mean squared velocity at each energy in bins of 0.005 meV, on up to eight randomly shifted k-meshes.", "BoltzTraP2 interpolated the bands from 260 k-points that symmetry leaves distinct, and misses further points near the edges by about 1 meV. The crystal's lattice planes lie up to 8.9 Å apart, so each k-point near a band edge was put on a line of 12 across the zone, at right angles to those planes. As a check, the sums were repeated with lines of half as many, and with a Fourier series that is smoother from one line to the next, each time with other random shifts. That changes the given tables of Seebeck coefficients and conductivities by 4% or less, with a coefficient's size taken as at least 86 μV/K and at most 500. Any that it changes by over 5%, or doesn't give, is null, as is an axis's coefficient wherever its conductivity is. So is any mass or power factor that rests on one, or itself changes by over 10%, or whose best doping isn't settled.", "The values without an axis are for grains of all orientations side by side. It can conduct under 5% as well along a as it does at best, so the coefficient there is of little use."]}, "run_times": {"this_property": ["r²SCAN+SOC single point with band energies, 3 runs (28 atoms, 24 k-points): from 41 s (bands at 24 k-points) to 62 s (bands at 74 k-points) on 16 vCPUs (Intel Xeon), summing to 2.4 min.", "r²SCAN+SOC single point with band energies (28 atoms, 24 k-points, bands at 163 k-points): 3.7 min on 16 vCPUs (Intel Xeon).", "BoltzTraP2, band interpolation and Boltzmann transport, 3 runs (28 atoms, 17 bands): from 19 s (182 irreducible k-points) to 20 s (260 irreducible k-points) on 4 vCPUs (AMD EPYC), summing to 59 s.", "BoltzTraP2, band interpolation and search for valleys (28 atoms, 17 bands, 103 irreducible k-points): 2 s on 4 vCPUs (AMD EPYC).", "Together these used 1.7 vCPU-hours."]}}